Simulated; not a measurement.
{"formula": "ZrS2IBr", "space_group": "P-1", "property": "spin–orbit splittings at the band edges", "method": {"name": "r²SCAN with spin–orbit coupling", "program": "dft", "known_error": "In our tests on 11 semiconductors with no atom heavier than tellurium, r²SCAN's split-off energies were typically 5% under the measured ones (in Carrier and Wei, arXiv:cond-mat/0403409), while its gaps are usually too narrow, and its spin splittings have had only one test against measurement (Sakano et al., arXiv:1205.3005)."}, "notes": ["The bands, and so the gap, were made self-consistent with spin–orbit coupling, with no atom moved.", "The crystal has an inversion, which with time reversal keeps every level twofold, so no band's spins are split.", "Coordinates of k are in the reciprocal axes of the conventional cell.", "The remaining notes are on the crystal's structure and ground state.", "The gap in r²SCAN+rVV10 is typically 20 to 30% too narrow, by our tests."], "structure": {"cell": {"a": 6.954, "b": 7.011, "c": 7.331, "alpha": 71.03, "beta": 66.93, "gamma": 61.67}, "sites": [["Zr", "2i", 0.2235, 0.1302, 0.5004], ["S", "2i", 0.407, 0.9635, 0.7996], ["S", "2i", 0.4621, 0.237, 0.616], ["I", "2i", 0.1821, 0.5767, 0.2357], ["Br", "2i", 0.0131, 0.8376, 0.7349]], "relaxed_in": "r²SCAN+rVV10", "starting_structure": "a calculated one from the Open Quantum Materials Database"}, "values": {"r²SCAN_gap_without_the_coupling_eV": 1.58, "r²SCAN_gap_with_the_coupling_eV": 1.56, "valence_top_at": "near k = (0.17, 0.4, −0.35)", "conduction_bottom_at": "near k = (0.19, 0.27, −0.06)", "valence_spin_splitting_meV": 0, "valence_spin_splitting_coefficient_α_eV_Å": 0, "conduction_spin_splitting_meV": 0, "conduction_spin_splitting_coefficient_α_eV_Å": 0}, "ground_state": {"method": "r²SCAN+rVV10", "program": "dft", "energy_above_hull_meV_per_atom": 8, "magnetic_order": "none"}, "notes_on_the_results": {"notes": ["Without the coupling, neither edge is a threefold level that lies clear of the other bands, so no split-off energy is given."]}, "run_times": {"this_property": ["r²SCAN single point (10 atoms, 48 k-points): 10 s on 4 vCPUs (AMD EPYC).", "r²SCAN single point (10 atoms, 180 k-points): 10 s on 16 vCPUs (AMD EPYC).", "r²SCAN single point with band energies, 2 runs (10 atoms, 48 k-points): 8 s (bands at 156 k-points) and 9 s (bands at 53 k-points) on 16 vCPUs (AMD EPYC).", "r²SCAN single point with band energies (10 atoms, 48 k-points, bands at 15 k-points): 15 s on 4 vCPUs (Intel Xeon).", "r²SCAN+SOC single point with band energies (10 atoms, 48 k-points, with a search for the band edges over many further k-points): 14 s on 16 vCPUs (AMD EPYC).", "Together these used 13 vCPU-minutes."]}}